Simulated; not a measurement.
{"formula": "TiTaN2", "space_group": "P4/mmm", "property": "vacancy", "of": {"defect": "N vacancy", "site": ["N", "1b", 0, 0, 0.5], "charge": 0}, "method": {"name": "r²SCAN supercell, relaxed in a fixed cell", "program": "dft", "known_error": "In 25 pure metals the vacancy's energy was 0.3 eV from the measured one on average and up to 1.1 eV off; no alloy or metallic compound was checked, and of magnetic compounds only two oxides, whose O vacancies were 0.3 and 0.9 eV too high."}, "notes": ["It is in a supercell of 72 atoms that repeats every 9.6 Å.", "In the compound the chemical potential of N is at most its element's, and wherever it is lower, the vacancy costs less by as much.", "An element's sites are numbered in the order in which the structure lists them.", "The values leave out spin–orbit coupling."], "caution": "Some of these results are doubtful; see the notes after them.", "values": {"formation_energy_with_its_atom_put_in_its_element_eV": 1.41, "the_same_with_no_atom_moved_eV": 2.0, "element_as": "N₂ molecules", "change_of_net_moment_muB": 0.0}, "structure": {"cell": {"a": 3.061, "c": 4.31}, "sites": [["Ti", "1a", 0, 0, 0], ["Ta", "1d", 0.5, 0.5, 0.5], ["N", "1b", 0, 0, 0.5], ["N", "1c", 0.5, 0.5, 0]], "relaxed_in": "r²SCAN", "starting_structure": "an ordered model of a disordered alloy, made by putting other elements into a structure from the Materials Project or the Crystallography Open Database and relaxing it with the learned potential PET-OMat"}, "ground_state": {"method": "r²SCAN", "program": "dft", "energy_above_hull_meV_per_atom": 154, "magnetic_order": "none"}, "notes_on_the_results": {"notes": ["Another defect let the crystal relax to a form that is 3 meV per atom lower, so the crystal may be unstable, though in a metal so small a gain may come from the sampling of k-points.", "Of the sites that DFT relaxed, the cheapest is N1.", "Relaxing moves the nearest atoms: 2 Ti by 0.10 Å inwards on average; 4 Ta by 0.15 Å inwards on average.", "The final run's finer k-points raised the vacancy's energy by 0.09 eV, which is included. The vacancy is set against the supercell relaxed without it, which lies 0.06 eV under the undistorted crystal. A learned potential (PET-OMat) gave DFT its first guesses. It finds the crystal itself ready to distort, as DFT does, so it didn't look for other minima, and one may be lower. Also relaxed: N2, 1.01 eV higher (its largest move is Ta's 0.10 Å). That comparison is only on the relaxation's coarser k-points."]}, "run_times": {"this_property": ["The learned potential PET-OMat, relaxations of a supercell with a vacancy (71 atoms, 2 defect positions): 30 s on 16 vCPUs (AMD EPYC).", "r²SCAN relaxation in a fixed cell, 3 runs (3×3×3 k-mesh): from 64 s (71 atoms, 7 steps) to 96 s (72 atoms, 9 steps) on 16 vCPUs (AMD EPYC), summing to 3.8 min.", "r²SCAN single point, 9 runs: from 15 s (4 atoms, 3,888 k-points) to 2.7 min (72 atoms, 6×6×6 k-mesh) on 16 vCPUs (AMD EPYC), summing to 11 min.", "r²SCAN single point (4 atoms, 486 k-points): 10 s on 4 vCPUs (AMD EPYC).", "Together these used 4.2 vCPU-hours.", "Its runs, timed or not, include those on the perfect crystal, but not any shared ones behind its element's energy."]}}